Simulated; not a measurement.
{"formula": "Mg2Zn2Ga3", "space_group": "C2/m", "property": "orbital make-up of the electronic states", "method": {"name": "r²SCAN, with Löwdin's projections of the states", "program": "our DFT code", "known_error": "In our tests on 61 crystals, our DFT code and VASP agreed within 0.05 eV on a centre and 1 point on a share nine times in ten, but another choice of orbitals often changes a share by 10 to 60% of itself, and typically moves a centre by 0.1 eV, or by 0.3 for an early metal's d and 0.7 for a metal's p."}, "notes": ["Our DFT code projects the states on free atoms' orbitals, made orthogonal by Löwdin's method, and our own script averages over energy, so counts and shares are approximate.", "A shell's centre is the mean energy of the middle 80% of its filled states, over all its element's atoms, and its marks are the means around their 10% and 90% points. Its count includes its share of the bonds, so a formally empty shell has one too.", "In our tests against measurement (in arXiv:1505.05245 and arXiv:2007.11150), r²SCAN put the d states of Zn and Cd 1.6 to 3.2 eV too high.", "Energies are from the Fermi level, and states are counted down to −17 eV. A shell may have gaps between its marks, so its centre is a mean and needn't be a level. Weight in a distant band can pull a mark far out, and the centre too.", "Densities of states are of both spins, and are converged to about 5%, except beside narrow peaks and in dips. Those at the Fermi level are averaged over about 0.1 eV, so beside a steep edge they take in its tail.", "The rest of the states lies in shells that aren't named, such as most elements' outer s, or in no orbital, as between the atoms. Most metals' empty p shells aren't projected on, so their neighbours' counts and shares take in part of that weight."], "structure": {"cell": {"a": 9.766, "b": 3.923, "c": 6.548, "beta": 95.92}, "sites": [["Mg", "4i", 0.3712, 0, 0.6617], ["Zn", "4i", 0.0859, 0, 0.6484], ["Ga", "2a", 0, 0, 0], ["Ga", "4i", 0.3081, 0, 0.1295]], "relaxed_in": "r²SCAN", "starting_structure": "a calculated one from the Alexandria database"}, "values": {"filled_shells": {"Zn 3d": {"electrons_per_atom": 10.0, "centre_eV": -7.85, "lower_mark_eV": -8.2, "upper_mark_eV": -7.5}, "Ga 4s": {"electrons_per_atom": 1.4, "centre_eV": -5.89, "lower_mark_eV": -9.9, "upper_mark_eV": -1.4}, "Ga 4p": {"electrons_per_atom": 2.6, "centre_eV": -3.68, "lower_mark_eV": -8.4, "upper_mark_eV": -0.7}}, "states_at_the_fermi_level_per_eV_per_atom": 0.32, "mean_states_per_eV_per_atom_in_ranges_from_the_fermi_level": {"−1.5 to 0 eV": 0.34, "−0.3 to 0 eV": 0.32, "0 to 0.3 eV": 0.32, "0 to 1.5 eV": 0.3}, "shares_at_the_fermi_level_percent": {"Ga 4p": 50, "Ga 4s": 12, "Zn 3d": 1, "the rest": 38}, "states_at_the_fermi_level_per_eV_per_atom_of_its_element": {"Zn 3d": 0.009, "Ga 4s": 0.088, "Ga 4p": 0.37}}, "ground_state": {"method": "r²SCAN", "program": "our DFT code", "energy_above_hull_meV_per_atom": 104, "magnetic_order": "none"}, "notes_on_the_results": {"notes": ["Within 1.5 eV of the Fermi level the density of states, per eV and atom and averaged over about 0.1 eV, is highest (0.38) at −0.95 eV. Within 1.5 eV of the Fermi level it is lowest (0.26) at +1.35 eV."]}, "run_times": {"this_property": ["Our DFT code, r²SCAN single point with density of states (7 atoms, 600 k-points, 3,240-point k-mesh for the density of states): 31 s on 16 vCPUs (AMD EPYC)."]}}